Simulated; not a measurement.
{"formula": "C7H7KO6S", "space_group": "P-1", "property": "relaxed structure and formation energy", "method": {"name": "r²SCAN+rVV10", "program": "dft", "known_error": "On molecular and organic crystals with hydrogen in our tests, none with a Hubbard U, it put 14 formation energies 0.1 eV per atom below their measured enthalpies, and made volumes 5% too small, on average. Its competing phases and elements may have used one too. Put on one zero, their energies agreed within 0.13 meV per atom in nine of ten, but about one magnetic run in fifty ended in another state."}, "notes": ["DFT took every step of the relaxation. No distortion of lower symmetry was looked for, except any that an order of spins or orbitals brings, so the crystal may be unstable against one.", "The hull is built from a list of measured and predicted phases of these elements, in the same method. Most of those were relaxed by a learned potential and then loosely by DFT, which in a few left the potential's cell as it was.", "The formation energy leaves out zero-point energy, which matters with so much hydrogen.", "An organic compound can lie far above the hull and still keep, since its bonds change only over high barriers.", "The groups are judged by their atoms' distances, and leave out bonds to metals.", "A label such as H1 counts that element's sites, in the structure's order.", "The formation energy is relative to bcc K, H₂ molecules, graphite, O₂ molecules and orthorhombic S₈.", "Our list of phases has no other structure of this formula, so none was compared.", "The gap in r²SCAN+rVV10 is typically 20 to 30% too narrow, by our tests."], "caution": "Some of these results are doubtful; see the notes after them.", "values": {"formation_energy_eV_per_atom": -0.746, "energy_above_hull_meV_per_atom": 145, "cohesive_energy_eV_per_atom": 4.9, "band_gap_eV": 3.58, "gap_is_direct": true, "least_direct_gap_eV": 3.58, "density_g_per_cm3": 1.88, "volume_Å3_per_atom": 10.38, "magnetic_order": "none", "covalent_groups_of_non_metals_per_formula_unit": {"C7H5O5S": 1, "H2O": 1}, "dimensions_of_bonding": 3, "is_polar": false, "nearest_neighbours_Å": {"H–O": 0.97, "H–C": 1.08, "C–O": 1.22, "C–C": 1.39, "O–S": 1.46, "K–O": 2.66}, "neighbours": {"K": "7 O at 2.66 to 2.91 Å", "H1, H2, H3 and H6": "1 C at 1.08 Å", "H4": "1 O at 1.01 Å, facing 1 O at 1.61 Å (O–H···O 174°)", "H5 and H7": "1 O at 0.97 to 0.98 Å, facing 1 O at 1.78 to 1.99 Å (O–H···O 152 to 162°)", "C1": "3 C (2 at 1.39 and 1 at 1.49 Å)", "C2, C5, C6 and C7": "1 H at 1.08 Å and 2 C at 1.39 Å (C–C–C 119 to 120°)", "C3": "2 O at 1.22 and 1.32 Å (124° apart) and 1 C at 1.49 Å", "C4": "2 C at 1.39 Å (121° apart) and 1 S at 1.77 Å", "O1": "1 C at 1.22 Å and 1 K at 2.66 Å", "O2 and O3": "1 S at 1.46 to 1.48 Å and 2 K at 2.69 to 2.91 Å", "O4": "1 H at 1.01 Å and 1 C at 1.32 Å", "O5": "1 S at 1.46 Å and 1 K at 2.83 Å", "O6": "2 H at 0.97 and 0.98 Å (109° apart) and 1 K at 2.76 Å", "S": "3 O (2 at 1.46 and 1 at 1.48 Å) and 1 C at 1.77 Å"}, "lowest_mixture_of_other_formulas": [{"formula": "H2O", "space_group": "R-3", "share_of_atoms": 0.477, "formation_energy_eV_per_atom": -1.067, "structure_is_from": "the Materials Project"}, {"formula": "C", "share_of_atoms": 0.307}, {"formula": "K2SO4", "space_group": "Pnma", "share_of_atoms": 0.159, "formation_energy_eV_per_atom": -2.098, "structure_is_from": "the Materials Project"}, {"formula": "CO2", "space_group": "Pa-3", "share_of_atoms": 0.034, "formation_energy_eV_per_atom": -1.384, "structure_is_from": "the Materials Project"}, {"formula": "S", "share_of_atoms": 0.023}], "energy_above_that_mixture_meV_per_atom": 145}, "measured": ["Measured at an unlisted temperature: a = 6.058 Å, b = 6.741 Å, c = 12.479 Å, α = 90.28°, β = 95.84° and γ = 106.38° (Kariuki and Jones, Acta Crystallographica C, 1995; COD 2003457). The relaxed volume is 6.0% smaller. In the measured cell, the relaxed fractional coordinates put the farthest atom 0.35 Å from its measured place.", "Measured: volume 11.05 Å³/atom (293 K, diffraction)."], "structure": {"cell": {"a": 5.941, "b": 6.537, "c": 12.358, "alpha": 92.8, "beta": 96.39, "gamma": 106.06}, "sites": [["K", "2i", 0.1013, 0.3149, 0.1086], ["H", "2i", 0.1899, 0.8581, 0.2483], ["H", "2i", 0.3358, 0.3584, 0.4679], ["H", "2i", 0.3585, 0.8747, 0.4417], ["H", "2i", 0.4066, 0.8323, 0.7132], ["H", "2i", 0.4204, 0.7381, 0.8746], ["H", "2i", 0.5081, 0.3822, 0.6636], ["H", "2i", 0.4781, 0.0114, 0.1302], ["C", "2i", 0.0208, 0.7539, 0.4981], ["C", "2i", 0.0755, 0.8082, 0.3103], ["C", "2i", 0.1172, 0.7603, 0.6147], ["C", "2i", 0.1683, 0.2651, 0.7183], ["C", "2i", 0.1696, 0.8167, 0.4186], ["C", "2i", 0.2232, 0.3157, 0.5312], ["C", "2i", 0.3187, 0.3271, 0.6397], ["O", "2i", 0.0072, 0.2959, 0.3137], ["O", "2i", 0.1511, 0.0988, 0.9062], ["O", "2i", 0.253, 0.4832, 0.907], ["O", "2i", 0.3508, 0.8314, 0.6331], ["O", "2i", 0.4639, 0.7056, 0.1406], ["O", "2i", 0.5247, 0.85, 0.8386], ["S", "2i", 0.2867, 0.2851, 0.8578]], "relaxed_in": "r²SCAN+rVV10", "before_relaxation": {"source": "a measured one from the Crystallography Open Database", "space_group": "P-1", "cell": {"a": 6.058, "b": 6.741, "c": 12.479, "alpha": 90.28, "beta": 95.84, "gamma": 106.38}, "sites": [["K", "2i", 0.1098, 0.2947, 0.1101], ["H", "2i", 0.1757, 0.8248, 0.2557], ["H", "2i", 0.3168, 0.344, 0.4766], ["H", "2i", 0.3266, 0.8538, 0.4352], ["H", "2i", 0.3698, 0.832, 0.6933], ["H", "2i", 0.4201, 0.7408, 0.8691], ["H", "2i", 0.4685, 0.3742, 0.6558], ["H", "2i", 0.4979, 0.0327, 0.1336], ["C", "2i", 0.0193, 0.7562, 0.4971], ["C", "2i", 0.0774, 0.7908, 0.3096], ["C", "2i", 0.1094, 0.7691, 0.6135], ["C", "2i", 0.1607, 0.2775, 0.7169], ["C", "2i", 0.1673, 0.8079, 0.4167], ["C", "2i", 0.2183, 0.3108, 0.5304], ["C", "2i", 0.3093, 0.3285, 0.6373], ["O", "2i", 0.0142, 0.2751, 0.3154], ["O", "2i", 0.1708, 0.11, 0.9034], ["O", "2i", 0.2125, 0.4735, 0.9011], ["O", "2i", 0.3391, 0.833, 0.6305], ["O", "2i", 0.4762, 0.6581, 0.1453], ["O", "2i", 0.4998, 0.8556, 0.8415], ["S", "2i", 0.2767, 0.3023, 0.8544]]}}, "notes_on_the_results": {"notes": ["Its volume ends 6% smaller than in the measured structure from which it began.", "Started from a learned potential's guess instead, DFT ends with 36 of the 44 atoms over 0.15 Å from the places that are given, by up to 0.73 Å for O, in a cell that is strained by up to 9%. That is 23 meV lower for all 44 atoms together, though on another k-mesh.", "No moments survive from a start with parallel spins.", "The band gap is direct, at the zone-boundary point k = (0.5, 0, 0). Here k is in the reciprocal axes of the conventional cell."]}, "run_times": {"relaxation_and_ground_state": ["The learned potential PET-MAD, first guess at the structure, which DFT may not use (44 atoms): 38 s on 4 vCPUs (Intel Xeon).", "r²SCAN+rVV10 single point, 4 runs (44 atoms): from 11 s (24 k-points, spin-polarised) to 24 s (100 k-points) on 16 vCPUs (AMD EPYC), summing to 69 s.", "r²SCAN+rVV10 relaxation, 4 runs (44 atoms): from 9 s (24 k-points, 2 steps) to 37 s (24 k-points, 17 steps) on 16 vCPUs (AMD EPYC), summing to 91 s.", "r²SCAN+rVV10 single point with band energies, 2 runs (44 atoms, 24 k-points): 11 s (bands at 23 k-points) and 27 s (bands at 87 k-points) on 16 vCPUs (AMD EPYC).", "Together these used 55 vCPU-minutes."]}}